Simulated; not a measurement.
{"formula": "Co(C10H8N2)(C2O4)", "space_group": "C2", "property": "lattice thermal conductivity", "of": {"temperature_K": 300}, "method": {"name": "the phonons' Boltzmann equation by relaxation times, with three-phonon and isotope scattering but none by spins, and wave-like tunnelling between branches, on forces from r²SCAN+rVV10", "program": "The DFT code and phono3py 4.13, with our own scripts for the force constants", "known_error": "In our tests near 300 K, some in PBEsol, crystals that were too anharmonic for this method or had imaginary modes came out at 0.3 to 4 times the measured value."}, "notes": ["The forces are those of the antiferromagnetic state that was calculated, at 0 K. Heat that the spins carry is left out, and so is their scattering of phonons. That scattering would lower the lattice's part, above all where the spins are disordered. In our test at 300 K, MnF₂, MnO and MnTe, and NiO and Fe₂O₃ with a U, came out at 0.7 to 1.4 times their measured conductivities, but Cr₂O₃ at 3.4 times.", "Hydrogen's zero-point motion is large, and its effect on the force constants is left out. An element's sites are numbered in the order in which the structure lists them.", "Wavevectors q are in the reciprocal axes of the conventional cell.", "The remaining notes are on the crystal's structure and ground state.", "Without a U, the gap in r²SCAN+rVV10 of a compound with moments on an open d shell can be several times too narrow.", "r²SCAN+rVV10 can choose the wrong magnetic order, or give one to a crystal that really has none."], "caution": "Some of these results are doubtful; see the notes after them.", "values": {"conductivity_W_per_m_K": null}, "structure": {"cell": {"a": 15.517, "b": 5.387, "c": 10.79, "beta": 133.45}, "sites": [["N", "4c", 0.1863, 0, 0.187], ["H", "4c", 0.0835, 0.601, 0.7768], ["H", "4c", 0.0866, 0.4012, 0.3928], ["H", "4c", 0.1934, 0.9078, 0.3791], ["H", "4c", 0.1966, 0.093, 0.0122], ["Co", "2a", 0, 0.9991, 0], ["C", "4c", 0.001, 0.499, 0.0728], ["C", "4c", 0.0653, 0.5009, 0.5652], ["C", "4c", 0.1287, 0.554, 0.7361], ["C", "4c", 0.1305, 0.4478, 0.5225], ["C", "4c", 0.2468, 0.9497, 0.3509], ["C", "4c", 0.2485, 0.0512, 0.1456], ["O", "4c", 0.0021, 0.2917, 0.127], ["O", "4c", 0.0023, 0.7065, 0.1271]], "relaxed_in": "r²SCAN+rVV10", "starting_structure": "a measured one from the Crystallography Open Database"}, "ground_state": {"method": "r²SCAN+rVV10", "program": "dft", "energy_above_hull_meV_per_atom": 207, "magnetic_order": "antiferromagnetic"}, "notes_on_the_results": {"notes": ["The conductivity isn't settled, since the fitted force constants give imaginary phonons, among them a long sound wave of 7i cm⁻¹ at q = (0, 1/7, 0) (in the Brillouin zone of C2), with 47% of its kinetic energy on C, 21% on O (11% on O1 and 10% on O2) and 20% on Co, which may be the fit's error or a real instability.", "With the imaginary modes simply left out, phono3py gives 2.0 W/(m K) at 300 K, as a mean over directions, with principal values from 0.91 to 3.9. That is by relaxation times and tunnelling, and without four-phonon scattering. It may be far off, and counts as no value. In our test in DFT, five real crystals with modes of up to 110i cm⁻¹ came out at 0.3 to 1.9 times their measured conductivities.", "In its harmonic spectrum, by frozen waves, a mode at Γ or on the zone's boundary is too soft, beside the calculation's noise, to be sure of its frequency or that it's real.", "The remaining notes are on the crystal's structure and ground state.", "The crystal's structure is within 0.1 Å of space group I222.", "The crystal's relaxation began in space group Imm2 with 27 atoms in the primitive cell, and didn't keep that symmetry."]}, "run_times": {"this_property": ["Drawing of randomly displaced supercells: 7 s on 4 vCPUs (AMD EPYC).", "r²SCAN+rVV10 single point, 74 runs (spin-polarised): from 31 s (162 atoms, 2 k-points) to 6.1 min (270 atoms, 2×2×2 k-mesh) on 16 vCPUs, summing to 1.9 h.", "PBEsol+U single point, 2 runs (54 atoms, 25 k-points, spin-polarised): 22 to 24 s each on 16 vCPUs (AMD EPYC).", "PBEsol+U search for the lowest filling of the orbitals (54 atoms, 5 k-points, spin-polarised, light settings): 9.1 min on 4 vCPUs (AMD EPYC).", "PBEsol+U relaxation, 2 runs (54 atoms, spin-polarised): 46 s (25 k-points, 8 steps) and 83 s (80 k-points, 2 steps) on 16 vCPUs (AMD EPYC).", "PBEsol+U single point with band energies, 2 runs (54 atoms, 80 k-points, spin-polarised): 65 s (bands at 24 k-points) and 87 s (bands at 38 k-points) on 16 vCPUs (AMD EPYC).", "PBEsol+U DFPT permittivity and Born charges with their ground state (54 atoms, 24 k-points, 24-point k-mesh for the field's response in a reduced basis, spin-polarised): 9.5 min on 16 vCPUs (AMD EPYC).", "phono3py, harmonic phonons, after a fit of force constants to given forces (27 atoms, 270 q-points): 18 min on 16 vCPUs (Intel Xeon).", "phono3py, phonon Boltzmann transport by relaxation times with three-phonon scattering, after a fit of force constants to given forces (27 atoms, 270 q-points): 23 min on 16 vCPUs (Intel Xeon).", "Together these used 46 vCPU-hours."]}}